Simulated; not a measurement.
{"series": "Loss of an alkene from OtBu in MO2(OtBu)2, in the gas", "what_changes": "the central atom, M", "about": "These values are gathered from the members' own records, and the series may have further members that aren't given here. A pair of members is compared in the methods that have both. The methods disagree on it if two put it in opposite orders, each by more than any stated margin, and it's otherwise too close to tell if one is within that margin. Signs are counted likewise. A percentage is null where the mean size is within the margin. Agreement between methods doesn't show that they're right.", "quantities": [{"quantity": "the reaction's enthalpy at 298 K, in kJ/mol", "methods_and_checks": ["Single points, in Gaussian bases, on PBE0-D3(BJ) structures, with shared vibrational and spin–orbit terms. CCSD(T) is in a triple-zeta basis, with MP2's correction to quadruple zeta. A member may never have been made. The check that follows covers only the members that are marked as within it. On 16 measured enthalpies of reductive elimination (of H2, CH4, SiH4 or a halogen, mostly from groups 13 and 14), ωB97M-V is off by a mean of 11 kJ/mol (3.7%), and passes the marks that were set beforehand."], "members": [{"member": "CrO2(OtBu)2", "ωB97M-V": 80.1, "PBE0-D3(BJ)": 86.7, "r²SCAN-D4": 86.7, "ωB97M(2)": 89.7, "CCSD(T)": 87.7}, {"member": "WO2(OtBu)2", "ωB97M-V": 78.9, "PBE0-D3(BJ)": 83.5, "r²SCAN-D4": 81.6, "ωB97M(2)": 85.7, "CCSD(T)": 80.8}], "agreement": {"margin": 4.0, "all methods": {"on_each_member's_sign": {"agree": 2, "disagree": 0}, "on_each_pair's_order": {"agree": 0, "disagree": 0, "too_close_to_tell": 1}}, "PBE0-D3(BJ) against ωB97M-V": {"on_each_member's_sign": {"agree": 2, "disagree": 0}, "on_each_pair's_order": {"agree": 0, "disagree": 0, "too_close_to_tell": 1}, "mean_difference": 5.6, "mean_absolute_difference_as_percent_of_the_mean_size": 7.0, "mean_absolute_difference_in_changes_between_members_as_percent_of_their_mean_size": null}, "r²SCAN-D4 against ωB97M-V": {"on_each_member's_sign": {"agree": 2, "disagree": 0}, "on_each_pair's_order": {"agree": 0, "disagree": 0, "too_close_to_tell": 1}, "mean_difference": 4.65, "mean_absolute_difference_as_percent_of_the_mean_size": 5.8, "mean_absolute_difference_in_changes_between_members_as_percent_of_their_mean_size": null}, "ωB97M(2) against ωB97M-V": {"on_each_member's_sign": {"agree": 2, "disagree": 0}, "on_each_pair's_order": {"agree": 0, "disagree": 0, "too_close_to_tell": 1}, "mean_difference": 8.2, "mean_absolute_difference_as_percent_of_the_mean_size": 10.3, "mean_absolute_difference_in_changes_between_members_as_percent_of_their_mean_size": null}, "CCSD(T) against ωB97M-V": {"on_each_member's_sign": {"agree": 2, "disagree": 0}, "on_each_pair's_order": {"agree": 0, "disagree": 0, "too_close_to_tell": 1}, "mean_difference": 4.75, "mean_absolute_difference_as_percent_of_the_mean_size": 6.0, "mean_absolute_difference_in_changes_between_members_as_percent_of_their_mean_size": null}}}]}